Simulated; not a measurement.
{"formula": "PbUF6", "space_group": "Cmme", "property": "band gap", "method": {"name": "HSE06, without phonons or spin–orbit coupling", "program": "dft", "known_error": "We have no test on such magnets, and in our tests on four magnetic dioxides of actinides HSE06 missed the measured gap by 0.3 eV on average."}, "notes": ["Spin–orbit coupling, which is left out, may narrow this gap.", "In our tests on 186 insulators with lead, it took 0.3 eV off the gap in the median, and up to 1.4.", "HSE06's band edges were sought on its k-mesh, at points where the ground state's bands lie at or near their edges, and where its own levels pointed to a narrower gap. So a place that symmetry doesn't fix is usually taken from those bands, and is only rough.", "Coordinates of k are in the reciprocal axes of the conventional cell.", "The remaining notes are on the crystal's structure and ground state.", "The ground state's moments on uranium are the spins alone, without the orbital moments that spin–orbit coupling brings. The real moments on uranium, and their order, may be quite different, or they may vanish.", "r²SCAN+U can choose the wrong magnetic order, or give one to a crystal that really has none."], "caution": "The crystal's structure or ground state is in some doubt; see the notes after the results.", "values": {"band_gap_eV": 3.36, "gap_type": "indirect, but nearly direct", "valence_top_at": "zone-boundary point k = (0, 1, 0)", "conduction_bottom_at": "zone-boundary point k = (0, 1, 0.5)", "least_direct_gap_eV": 3.38, "least_direct_gap_at": "near k = (0.07, 1, 0.33)", "band_gap_with_spin_orbit_eV": null, "sizes_of_the_largest_moments_within_atomic_spheres_μB": {"U": 1.68}}, "structure": {"cell": {"a": 8.009, "b": 11.589, "c": 5.544}, "sites": [["Pb", "4g", 0, 0.25, 0.4807], ["U", "4a", 0.25, 0, 0], ["F", "8m", 0, 0.0778, 0.1682], ["F", "16o", 0.1843, 0.1327, 0.7303]], "relaxed_in": "r²SCAN+U (U = 1 eV on uranium)", "starting_structure": "a guess, made by putting other elements into another crystal's structure, and relaxing or resizing it with learned potentials"}, "ground_state": {"method": "r²SCAN+U", "program": "dft", "energy_above_hull_meV_per_atom": 0, "band_gap_eV": 1.83, "band_gap_with_spin_orbit_eV": 1.57, "magnetic_order": "antiferromagnetic", "kind_of_order_is_decided_in_this_method": false}, "notes_on_the_results": {"notes": ["HSE06 with spin–orbit coupling isn't set up here for magnets. The change that the coupling makes in r²SCAN+U would leave a gap of 3.10 eV, but what it does to this partly filled shell there needn't hold in HSE06.", "The remaining notes are on the crystal's structure and ground state.", "The magnetic order is undecided, since the lowest states are too close to rank with confidence.", "The gap depends on the order: in r²SCAN+U and on the same k-points, another state, with a net moment of 2.0 μB per formula unit, has a gap that is 0.10 eV narrower."]}, "run_times": {"this_property": ["HSE06 single point with band energies, 2 runs (16 atoms, 36 k-points, bands at 5 k-points, spin-polarised): 8.2 to 20 min each on 16 vCPUs (Intel Xeon).", "PBEsol+U single point, 3 runs (16 atoms, 12 k-points, spin-polarised): 25 to 82 s each on 4 vCPUs (Intel Xeon), summing to 2.3 min.", "PBEsol+U search for the lowest filling of the orbitals (16 atoms, 12 k-points, spin-polarised, light settings): 4.5 min on 4 vCPUs (Intel Xeon).", "Together these used 8.1 vCPU-hours."]}}